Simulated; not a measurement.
{"material": "amorphous SiO₂/largely crystalline HfO₂ with an oxide layer of 50% Dy and 50% Ra, at 3.6×10¹⁴ cations/cm²", "family": "thinner and thicker dipole layers between amorphous silica and largely crystalline hafnia", "design": {"dopant": "Ra", "codopant": "Dy", "share": 50, "cations": 4}, "added_cations_1e14_per_cm2": {"Dy": 1.81, "Ra": 1.81}, "method": "Learned potentials made this structure. NEP89 quenched the two films, and PET-MAD relaxed them, and then, with every mass set to 25 u, melted the middle of the stack at 5000 K, held it at 3200 K for 4.5 ps, cooled it to 1400 K in 9 ps and then to 100 K, and relaxed it. r²SCAN in our DFT code at 500 eV (PAW, Γ point, dipole correction) then relaxed it for up to 12 steps, towards 0.12 eV/Å. Atoms tagged 0 stayed where the potentials put them, and those tagged 2 moved as one body. The undoped stacks' and crystalline oxides' values were calculated beforehand in our DFT code, with the same PAW files. A threshold shift is the vacuum step of a blank, which is the same stack with a layer of HfO₂, less this stack's. The learned potential is poor for open 4f shells, so it melted Y in place of Dy, and only the DFT relaxation tells the two apart. There Dy is trivalent, with its 4f electrons held in the core, so their levels are left out of the gap. The blank's layer has as many cations as this one. What HSE06 adds to the blank is taken from a blank with eight. No cell was tested for whether bonds still join the silica to the hafnia.", "check_against_measurements": "At this dose the method failed its check. With La, Al and Y, mean shifts from the blank were 0.165 V off, where predicting no shift gives 0.166, though the three came out in the measured order. From the stack with no layer, which wasn't the check's zero, they were 0.05 V off. The measured values were interpolated or scaled from other doses, and the other elements and quantities are unchecked at this one. Measured with Dy alone, in other stacks: about −0.25 V from a 1 nm cap, of which an unknown share reached the interface (Van Elshocht et al., Journal of Vacuum Science and Technology B 27, 209, 2009). No measured shift was compared for Ra.", "limits": "There is no silicon channel, gate metal or fixed charge, and the layer was put at the interface by hand. The potentials have no explicit long-range electrostatics. PET-MAD's energies favour large dipoles more than r²SCAN's do, so it probably exaggerates differences between layers. The slab's free faces can set its gap. The melt's height is fixed by an assumed volume for each oxide, which the added thickness mostly repeats.", "note": "This is one small glass. Its step scatters from glass to glass by 0.6 to 1.2 V, depending on the layer, so only the mean of many is a prediction. A state's shares are as our DFT code divides it among the atoms, and another division would give other shares.", "caution": "Some of these results are doubtful; see the notes after them.", "zero_of_the_shifts": "The blank only adds HfO₂ to HfO₂, which should shift nothing, yet its vacuum step lies 0.21 ± 0.05 V from that of the stack with no layer, for an unknown cause. So the zero of these shifts is unsure by about that much, and those from the blank were mostly more negative than the measured ones.", "threshold_shift_of_all_cells_V": {"mean": -0.518, "standard_error": 0.079, "cells": 128, "mean_from_the_stack_with_no_layer": -0.305}, "r2SCAN": {"vacuum_step_hafnia_less_silica_eV": -0.986, "slab_gap_eV": 4.226, "highest_filled_state_shares": {"Si": 0.04, "O": 0.93, "Hf": 0.01, "Ra": 0.02, "Dy": 0.0}, "lowest_empty_state_shares": {"Si": 0.0, "O": 0.39, "Hf": 0.6, "Ra": 0.0, "Dy": 0.0}, "threshold_shift_V": -0.559, "largest_force_left_eV_per_angstrom": 0.105, "dopants": {"Dy": {"effective_coordination_number": 5.14, "oxygen_bond_angstrom": 2.249, "share_of_its_oxygens_on_Si": 0.27, "share_of_its_oxygens_on_Hf": 0.73}, "Ra": {"effective_coordination_number": 5.03, "oxygen_bond_angstrom": 2.775, "share_of_its_oxygens_on_Si": 0.57, "share_of_its_oxygens_on_Hf": 0.64}}, "Si_O_Si_bridges": 46, "oxygens_on_one_Si": 5, "O_O_bonds": 0}, "structure_from_the_learned_potentials": {"cell_angstrom": [10.5, 10.5, 28.0], "elements": "Si O Si Si Si O O O O Si O O Si O O O O O Si O O Si O O Si Si O Si O Si O O O O Si O O Si O Si O O O Si Si O Si Si Si O Si O O O Si O O O O O O O O Si O O O O O Si O O O Hf Hf Hf Hf Hf Hf O Hf O Hf O O O O O Hf Hf O O O O Hf O O O Hf O O O O O Hf O O O O Hf Hf Hf Hf O O O O O O O O Hf O Hf O O O Hf O O O O Hf O O O O Hf O Hf O O Hf O Ra O Dy O O Dy O Ra O", "tags": "111101100011101111100011001001100010010001111001001111000110010000110111121221211111212122211222211112121211212212112211112112211122112222221222111111111", "positions_angstrom": [[9.503, 8.348, 11.752], [9.768, 9.973, 11.904], [6.395, 7.863, 11.901], [2.322, 7.352, 9.499], [8.864, 7.868, 6.38], [10.296, 2.104, 11.898], [1.479, 6.229, 10.309], [5.533, 2.681, 6.717], [7.373, 4.471, 6.077], [2.384, 2.802, 8.933], [3.534, 9.701, 12.819], [9.284, 3.98, 10.32], [5.594, 4.89, 11.815], [10.433, 10.126, 8.608], [4.569, 10.128, 10.468], [8.91, 1.137, 9.881], [9.445, 7.966, 10.175], [3.356, 1.788, 9.763], [8.054, 7.513, 9.453], [9.747, 3.645, 5.428], [7.304, 3.575, 8.521], [9.928, 2.061, 5.808], [8.135, 7.916, 12.506], [0.17, 7.381, 12.394], [4.35, 5.27, 8.837], [6.373, 3.944, 7.228], [4.77, 7.756, 11.462], [0.784, 9.171, 7.596], [3.167, 4.187, 8.718], [1.264, 6.209, 11.922], [9.26, 4.824, 14.382], [6.188, 0.344, 5.698], [8.029, 0.079, 7.544], [1.421, 7.861, 8.281], [0.103, 3.495, 11.071], [2.064, 2.247, 7.469], [4.922, 0.519, 8.051], [6.388, 2.079, 11.8], [10.311, 8.581, 6.459], [8.949, 4.845, 6.21], [3.718, 6.763, 8.916], [2.591, 6.556, 12.705], [10.371, 5.862, 16.998], [8.486, 4.558, 9.059], [4.757, 0.941, 9.601], [1.906, 10.106, 6.913], [2.13, 1.106, 6.336], [9.181, 0.946, 11.472], [5.07, 1.144, 6.551], [5.334, 5.141, 7.568], [4.661, 9.322, 14.053], [6.022, 8.794, 13.274], [5.992, 1.756, 10.221], [7.815, 5.92, 9.579], [7.746, 10.481, 5.938], [3.649, 1.097, 5.752], [9.071, 6.394, 5.705], [5.039, 5.0, 10.293], [6.693, 3.694, 11.845], [9.815, 1.931, 7.437], [0.899, 1.515, 5.338], [5.227, 1.72, 12.789], [9.45, 4.824, 7.767], [9.256, 0.728, 8.376], [8.181, 7.773, 7.865], [7.981, 8.925, 5.498], [4.461, 4.674, 12.98], [7.781, 1.284, 12.169], [8.751, 1.072, 5.221], [3.814, 9.024, 11.34], [6.9, 8.233, 10.33], [1.16, 3.047, 9.937], [1.694, 0.833, 19.149], [7.017, 8.843, 22.35], [3.733, 6.045, 14.346], [8.767, 6.258, 21.251], [5.264, 1.007, 21.248], [5.301, 6.924, 17.042], [5.265, 6.256, 21.252], [5.242, 5.975, 19.013], [6.766, 4.339, 18.584], [10.428, 0.714, 17.048], [8.687, 2.037, 17.523], [4.179, 8.455, 17.669], [1.764, 10.138, 22.72], [8.757, 0.77, 19.158], [0.02, 4.85, 20.772], [1.723, 5.9, 19.168], [0.016, 8.845, 22.351], [1.765, 6.257, 21.256], [0.012, 10.099, 20.767], [1.634, 2.836, 15.295], [0.721, 4.62, 12.095], [3.514, 10.094, 20.764], [0.016, 3.593, 22.353], [7.017, 2.12, 20.961], [1.763, 2.443, 22.776], [7.134, 5.711, 17.167], [8.61, 7.11, 17.448], [3.75, 5.609, 16.742], [10.23, 3.288, 16.995], [8.767, 7.694, 22.778], [5.689, 6.37, 15.087], [5.265, 10.135, 22.721], [7.179, 9.855, 18.636], [0.017, 7.376, 20.961], [8.65, 3.475, 18.945], [6.816, 8.195, 17.632], [8.764, 10.136, 22.725], [3.353, 9.957, 18.554], [8.767, 1.008, 21.25], [3.516, 8.843, 22.349], [0.093, 10.028, 18.712], [1.765, 7.697, 22.779], [1.574, 8.961, 18.034], [8.948, 6.043, 19.175], [7.018, 10.093, 20.765], [3.515, 7.369, 20.963], [5.316, 0.352, 18.867], [3.23, 0.868, 17.062], [1.821, 5.731, 14.959], [3.444, 4.823, 18.584], [0.015, 2.127, 20.958], [1.554, 1.978, 17.096], [2.484, 8.609, 10.523], [7.016, 7.37, 20.962], [8.762, 4.885, 22.722], [0.01, 4.721, 18.682], [9.055, 8.769, 18.543], [8.946, 7.63, 15.57], [5.266, 2.443, 22.775], [3.512, 4.842, 20.769], [0.324, 4.538, 15.426], [4.948, 3.4, 18.421], [7.013, 4.844, 20.767], [3.515, 2.12, 20.961], [5.264, 4.884, 22.725], [3.514, 3.592, 22.352], [8.767, 2.444, 22.778], [1.763, 1.009, 21.247], [4.884, 0.015, 15.08], [5.266, 7.694, 22.776], [7.016, 3.591, 22.35], [1.765, 4.886, 22.732], [2.87, 2.08, 13.023], [1.876, 3.52, 18.303], [7.777, 6.37, 14.261], [7.365, 0.46, 17.018], [3.816, 8.061, 14.737], [5.405, 1.441, 16.752], [6.48, 6.208, 12.27], [1.158, 8.289, 15.446], [7.038, 2.994, 16.966]]}, "structure_after_r2SCAN": {"cell_angstrom": [10.5, 10.5, 28.0], "elements": "Si O Si Si Si O O O O Si O O Si O O O O O Si O O Si O O Si Si O Si O Si O O O O Si O O Si O Si O O O Si Si O Si Si Si O Si O O O Si O O O O O O O O Si O O O O O Si O O O Hf Hf Hf Hf Hf Hf O Hf O Hf O O O O O Hf Hf O O O O Hf O O O Hf O O O O O Hf O O O O Hf Hf Hf Hf O O O O O O O O Hf O Hf O O O Hf O O O O Hf O O O O Hf O Hf O O Hf O Ra O Dy O O Dy O Ra O", "tags": "111101100011101111100011001001100010010001111001001111000110010000110111121221211111212122211222211112121211212212112211112112211122112222221222111111111", "positions_angstrom": [[9.495, 8.223, 11.726], [9.749, 9.855, 11.885], [6.405, 7.72, 11.872], [2.298, 7.307, 9.49], [8.864, 7.868, 6.38], [10.31, 2.001, 11.865], [1.472, 6.147, 10.262], [5.533, 2.681, 6.717], [7.373, 4.471, 6.077], [2.384, 2.802, 8.933], [3.528, 9.482, 12.834], [9.263, 3.922, 10.315], [5.58, 4.734, 11.754], [10.433, 10.126, 8.608], [4.457, 10.092, 10.466], [8.887, 1.092, 9.886], [9.474, 7.895, 10.138], [3.383, 1.809, 9.764], [8.063, 7.483, 9.441], [9.747, 3.645, 5.428], [7.304, 3.575, 8.521], [9.928, 2.061, 5.808], [8.149, 7.718, 12.467], [0.171, 7.261, 12.359], [4.35, 5.27, 8.837], [6.373, 3.944, 7.228], [4.793, 7.655, 11.36], [0.784, 9.171, 7.596], [3.167, 4.187, 8.718], [1.267, 6.091, 11.877], [9.267, 4.395, 14.231], [6.188, 0.344, 5.698], [8.029, 0.079, 7.544], [1.421, 7.861, 8.281], [0.08, 3.402, 11.044], [2.064, 2.247, 7.469], [4.922, 0.519, 8.051], [6.411, 1.939, 11.834], [10.311, 8.581, 6.459], [8.949, 4.845, 6.21], [3.718, 6.763, 8.916], [2.574, 6.436, 12.688], [10.372, 5.335, 16.874], [8.491, 4.538, 9.058], [4.746, 0.897, 9.611], [1.906, 10.106, 6.913], [2.13, 1.106, 6.336], [9.186, 0.846, 11.465], [5.07, 1.144, 6.551], [5.334, 5.141, 7.568], [4.641, 9.023, 14.043], [6.015, 8.563, 13.261], [6.02, 1.629, 10.249], [7.819, 5.896, 9.58], [7.746, 10.481, 5.938], [3.649, 1.097, 5.752], [9.071, 6.394, 5.705], [5.082, 4.901, 10.23], [6.696, 3.56, 11.849], [9.815, 1.931, 7.437], [0.899, 1.515, 5.338], [5.264, 1.55, 12.815], [9.45, 4.824, 7.767], [9.256, 0.728, 8.376], [8.181, 7.773, 7.865], [7.981, 8.925, 5.498], [4.394, 4.469, 12.833], [7.81, 1.165, 12.204], [8.751, 1.072, 5.221], [3.815, 8.904, 11.326], [6.928, 8.208, 10.331], [1.124, 2.978, 9.892], [1.655, 0.267, 19.013], [7.004, 8.212, 22.195], [3.705, 5.739, 14.29], [8.754, 5.628, 21.096], [5.251, 0.376, 21.094], [5.328, 6.404, 16.949], [5.252, 5.625, 21.097], [5.254, 5.401, 18.873], [6.822, 3.806, 18.424], [10.428, 0.16, 16.861], [8.701, 1.48, 17.371], [4.25, 7.91, 17.672], [1.75, 9.507, 22.565], [8.762, 0.184, 18.998], [0.007, 4.219, 20.617], [1.717, 5.308, 19.022], [0.003, 8.215, 22.196], [1.752, 5.626, 21.101], [-0.001, 9.468, 20.612], [1.602, 2.347, 15.129], [0.724, 4.518, 12.045], [3.5, 9.464, 20.61], [0.003, 2.962, 22.198], [7.004, 1.489, 20.806], [1.75, 1.813, 22.621], [7.144, 5.179, 16.998], [8.634, 6.557, 17.304], [3.755, 5.112, 16.588], [10.233, 2.765, 16.848], [8.754, 7.064, 22.623], [5.692, 5.964, 14.965], [5.252, 9.505, 22.566], [7.17, 9.312, 18.473], [0.004, 6.745, 20.806], [8.669, 2.868, 18.822], [6.853, 7.664, 17.457], [8.75, 9.505, 22.57], [3.338, 9.426, 18.407], [8.754, 0.377, 21.095], [3.503, 8.212, 22.194], [0.099, 9.462, 18.536], [1.752, 7.066, 22.624], [1.586, 8.436, 17.821], [8.89, 5.417, 19.016], [7.004, 9.462, 20.61], [3.502, 6.738, 20.808], [5.316, -0.166, 18.757], [3.215, 0.366, 16.956], [1.792, 5.298, 14.82], [3.452, 4.268, 18.42], [0.002, 1.496, 20.803], [1.545, 1.452, 16.902], [2.446, 8.521, 10.557], [7.003, 6.739, 20.807], [8.749, 4.254, 22.567], [0.014, 4.148, 18.526], [9.065, 8.192, 18.406], [8.936, 7.137, 15.437], [5.252, 1.813, 22.62], [3.499, 4.212, 20.614], [0.323, 4.076, 15.282], [4.971, 2.867, 18.248], [7.0, 4.213, 20.612], [3.502, 1.49, 20.806], [5.25, 4.254, 22.57], [3.501, 2.961, 22.197], [8.754, 1.813, 22.623], [1.75, 0.378, 21.092], [4.898, -0.283, 15.036], [5.253, 7.064, 22.621], [7.003, 2.96, 22.195], [1.752, 4.256, 22.577], [2.855, 1.79, 12.829], [1.896, 2.966, 18.13], [7.77, 5.94, 14.114], [7.342, -0.054, 16.892], [3.835, 7.742, 14.715], [5.403, 1.017, 16.711], [6.452, 6.057, 12.186], [1.014, 7.931, 15.179], [7.089, 2.5, 16.824]]}, "notes_on_the_results": {"known_limit": "Where our DFT code holds a lanthanide's 4f shell in the core, it uses pslibrary's PAW files with an added f projector. That projector was set by agreement with VASP, so a repeat in VASP isn't wholly independent. "}, "run_times": ["melt and quench of 2 cells with the learned potential PET-MAD, 64 runs (153 atoms): 2,595 to 5,361 s each on 4 vCPUs (AMD EPYC, Intel Xeon).", "r²SCAN relaxation in our DFT code, 128 runs (153 atoms): 208 to 2,687 s each on 16 vCPUs (AMD EPYC, Intel Xeon).", "HSE06 single point in our DFT code, 4 runs (153 atoms): 413 to 945 s each on 16 vCPUs (AMD EPYC, Intel Xeon)."]}